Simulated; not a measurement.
{"material": "amorphous Al₀.₈Si₀.₂O₀.₃₆N₀.₈₃ on InAlAs₂", "family": "amorphous insulators on silicon, germanium and other cubic channels", "design": {"channel": "InAlAs2", "host": "Al", "guest": "Si", "share": 0.2, "nitrogen": 0.7}, "what": "one periodic stack of amorphous Al₀.₈Si₀.₂O₀.₃₆N₀.₈₃ and InAlAs₂(001), with two interfaces", "formula": "Al93In24As40N77O34Si17", "method": "A stack is periodic, with two abrupt interfaces on InAlAs₂(001), and has no native oxide, interlayer, hydrogen or fixed charge. Both of the channel's faces end in Al and In. The insulator has just enough extra anions to take the electrons of the faces' cut bonds. The channel is an unstrained, ordered cell of eight atoms, and not a random alloy. The insulator was melted and quenched between the faces by the learned potential PET-MAD, with every mass set to 25 u, under restraints that keep the channel whole, its back bonds free of anions, the anions apart and the film unpolarised. Then r²SCAN relaxed it for up to about eight steps at one k-point, with the channel's inner planes held, and lined up the two sides by the potentials at their atoms. The insulator's edges are medians over 6 cells of the glass alone, which PET-MAD quenched and r²SCAN relaxed. They are from PBE0 with 1/ε∞ of exact exchange, in one snapshot of PET-MAD's zero-point and 300 K vibrations. The channel's edges are HSE06's at r²SCAN's lattice, with the valence edge raised as spin–orbit coupling raises r²SCAN's. The code is our DFT code, but for the channel's lattice and spin–orbit shift and the glass's ε∞, which are VASP's.", "check_against_measurements": {"summary": "This method failed its check, against internal photoemission from one group on 12 channels and photoemission from seven groups on silicon. Between channels, a change in the insulator's conduction edge over the channel's valence edge was 0.68 eV off (root mean square), where 0.5 was allowed and predicting no change gives 0.70. A change of insulator was 0.69 eV off for electrons, against 0.64, and 0.87 for holes, against 0.92. Without silica, both were about twice as far off as predicting no change. Against internal photoemission, the conduction edges of insulators other than silica lay 0.5 eV too low on silicon, on average, and 0.5 eV too high on germanium. Barriers for holes were 0.7 eV too high on average, and Al₂O₃'s and HfO₂'s on silicon 0.9 to 2.3 eV too high. Nine of the alloy channels weren't compared, SiGe among them. The channel's gap, which the barrier for electrons subtracts, is unchecked, as are the density, the permittivity and the bonds.", "properties": {}}, "caveats": ["The potential feels no long-range field, and it sets where the ions near the interface end up, and so the interface's dipole. Melting eight pairs again in r²SCAN moved their mean barriers by up to 0.7 eV, and the standard errors leave that out.", "A stack has a gap if r²SCAN gives it over 0.3 eV at its one k-point. The others are averaged in, and the mean is unsound if they are the majority.", "By our own rule, a cell is partly crystallised if its cations' strongest Bragg peak is over half a perfect crystal's. Glassy ones have 0.15 to 0.4 of it, and some lie between.", "The hybrid's gaps of these glasses can miss those of real films by about 2 eV either way. Silica's is 9.9 eV against a measured 8.9 (Afanas'ev and Stesmans, 2000)."], "this_stack": {"electron_barrier_ev": 1.727, "hole_barrier_ev": 1.473, "r2scan_gap_at_one_k_point_ev": 1.215}, "mean_of_all_stacks": {"electron_barrier_ev": 1.475, "hole_barrier_ev": 1.726, "percent_with_a_gap": 90.0}, "partly_crystallised": false, "strongest_bragg_peak_of_the_cations": 0.208, "mean_atom_of_the_channel_faces": {"bonds_to_insulator_anions": 1.812, "bonds_to_insulator_cations": 0.438, "bonds_along_the_face": 0.0, "share_with_under_four_bonds": 0.188}, "largest_force_left_ev_angstrom": 0.052, "quench_ps": 13.8, "structure_from_learned_potential": {"lattice_angstrom": [[11.771, 0.0, 0.0], [0.0, 11.771, 0.0], [0.0, 0.0, 33.257]], "sites_fractional": [["Al", 0.0354, 0.0267, 0.4496], ["In", 0.2224, 0.2207, 0.4403], ["Al", 0.0248, 0.4823, 0.4365], ["In", 0.2232, 0.7158, 0.4483], ["Al", 0.5227, 0.0133, 0.4546], ["In", 0.752, 0.2002, 0.4417], ["Al", 0.5383, 0.5004, 0.4482], ["In", 0.7517, 0.7366, 0.4258], ["As", 0.1274, 0.3642, 0.3907], ["As", 0.3923, 0.1199, 0.4045], ["As", 0.1239, 0.8766, 0.4026], ["As", 0.3922, 0.6216, 0.4054], ["As", 0.6303, 0.3637, 0.4005], ["As", 0.9009, 0.1102, 0.3958], ["As", 0.6096, 0.8843, 0.4], ["As", 0.9066, 0.6158, 0.3932], ["Al", 0.9979, 0.2471, 0.3519], ["In", 0.2545, 0.9997, 0.3558], ["Al", 0.009, 0.7584, 0.3538], ["In", 0.2604, 0.5087, 0.3544], ["Al", 0.5026, 0.2513, 0.3564], ["In", 0.7501, 0.0001, 0.3531], ["Al", 0.4945, 0.7502, 0.3567], ["In", 0.7513, 0.4957, 0.3538], ["As", 0.1142, 0.125, 0.3097], ["As", 0.3858, 0.375, 0.3097], ["As", 0.1142, 0.625, 0.3097], ["As", 0.3858, 0.875, 0.3097], ["As", 0.6142, 0.125, 0.3097], ["As", 0.8858, 0.375, 0.3097], ["As", 0.6142, 0.625, 0.3097], ["As", 0.8858, 0.875, 0.3097], ["Al", 0.0, 0.0, 0.2655], ["In", 0.25, 0.25, 0.2655], ["Al", 0.0, 0.5, 0.2655], ["In", 0.25, 0.75, 0.2655], ["Al", 0.5, 0.0, 0.2655], ["In", 0.75, 0.25, 0.2655], ["Al", 0.5, 0.5, 0.2655], ["In", 0.75, 0.75, 0.2655], ["As", 0.1142, 0.375, 0.2212], ["As", 0.3858, 0.125, 0.2212], ["As", 0.1142, 0.875, 0.2212], ["As", 0.3858, 0.625, 0.2212], ["As", 0.6142, 0.375, 0.2212], ["As", 0.8858, 0.125, 0.2212], ["As", 0.6142, 0.875, 0.2212], ["As", 0.8858, 0.625, 0.2212], ["Al", 0.0, 0.25, 0.177], ["In", 0.25, 0.0, 0.177], ["Al", 0.0, 0.75, 0.177], ["In", 0.25, 0.5, 0.177], ["Al", 0.5, 0.25, 0.177], ["In", 0.75, 0.0, 0.177], ["Al", 0.5, 0.75, 0.177], ["In", 0.75, 0.5, 0.177], ["As", 0.1142, 0.125, 0.1327], ["As", 0.3858, 0.375, 0.1327], ["As", 0.1142, 0.625, 0.1327], ["As", 0.3858, 0.875, 0.1327], ["As", 0.6142, 0.125, 0.1327], ["As", 0.8858, 0.375, 0.1327], ["As", 0.6142, 0.625, 0.1327], ["As", 0.8858, 0.875, 0.1327], ["Al", 0.9958, 0.0057, 0.0888], ["In", 0.2362, 0.2629, 0.0871], ["Al", 0.9976, 0.5081, 0.0839], ["In", 0.2461, 0.7524, 0.0913], ["Al", 0.497, 0.9997, 0.0924], ["In", 0.7407, 0.2627, 0.0866], ["Al", 0.4952, 0.5052, 0.0912], ["In", 0.7558, 0.7484, 0.086], ["As", 0.1026, 0.376, 0.0326], ["As", 0.3944, 0.1371, 0.0514], ["As", 0.1218, 0.8827, 0.0462], ["As", 0.3666, 0.6149, 0.0492], ["As", 0.6087, 0.401, 0.0443], ["As", 0.8841, 0.1238, 0.0416], ["As", 0.5908, 0.8668, 0.0465], ["As", 0.904, 0.6454, 0.0378], ["Al", 0.9505, 0.2732, 0.9863], ["In", 0.2691, 0.0053, 0.0103], ["Al", 0.0436, 0.7884, 0.9868], ["In", 0.271, 0.4813, 0.9949], ["Al", 0.5047, 0.253, 0.004], ["In", 0.6908, 0.033, 0.0128], ["Al", 0.4816, 0.7271, 0.004], ["In", 0.7359, 0.5405, 0.9992], ["Al", 0.0737, 0.4529, 0.7992], ["Si", 0.429, 0.6855, 0.7706], ["Si", 0.3125, 0.3665, 0.6761], ["N", 0.4988, 0.9506, 0.5068], ["N", 0.7921, 0.5803, 0.942], ["N", 0.0141, 0.1388, 0.6718], ["N", 0.7722, 0.0123, 0.9581], ["N", 0.1864, 0.2443, 0.601], ["N", 0.7142, 0.1879, 0.9091], ["Si", 0.9094, 0.036, 0.9688], ["O", 0.6392, 0.6109, 0.4564], ["N", 0.6637, 0.817, 0.6709], ["O", 0.1737, 0.7737, 0.8279], ["N", 0.7548, 0.1728, 0.7074], ["N", 0.6002, 0.9327, 0.7342], ["N", 0.9627, 0.3866, 0.83], ["O", 0.7307, 0.0431, 0.7909], ["Si", 0.8989, 0.4686, 0.5172], ["Al", 0.3526, 0.6036, 0.5435], ["Al", 0.2732, 0.7512, 0.9185], ["O", 0.6399, 0.199, 0.9915], ["Al", 0.2311, 0.6334, 0.8276], ["Si", 0.0074, 0.6031, 0.725], ["Al", 0.2311, 0.2328, 0.7744], ["Al", 0.5103, 0.4235, 0.544], ["N", 0.2149, 0.7469, 0.6693], ["N", 0.607, 0.3918, 0.9238], ["N", 0.1293, 0.7396, 0.5029], ["N", 0.3913, 0.2481, 0.6619], ["O", 0.7664, 0.5062, 0.5162], ["N", 0.3548, 0.7499, 0.532], ["N", 0.6138, 0.3045, 0.5419], ["N", 0.1646, 0.4975, 0.8467], ["Al", 0.0906, 0.3938, 0.7185], ["N", 0.7692, 0.3749, 0.772], ["N", 0.9426, 0.3559, 0.7081], ["Al", 0.5391, 0.7689, 0.637], ["Al", 0.9708, 0.7726, 0.5022], ["N", 0.5728, 0.3408, 0.829], ["Si", 0.3985, 0.0901, 0.8319], ["N", 0.5592, 0.8528, 0.5884], ["Al", 0.1615, 0.1313, 0.6958], ["Al", 0.8925, 0.3523, 0.5912], ["N", 0.4427, 0.7442, 0.8164], ["Al", 0.0971, 0.7799, 0.6344], ["N", 0.415, 0.3315, 0.5811], ["N", 0.9751, 0.9113, 0.9648], ["Al", 0.9299, 0.6754, 0.5801], ["N", 0.9368, 0.9709, 0.7179], ["N", 0.335, 0.871, 0.8882], ["Al", 0.6271, 0.1868, 0.8092], ["O", 0.3803, 0.0805, 0.7359], ["Al", 0.2738, 0.2467, 0.8713], ["Al", 0.6952, 0.1324, 0.6583], ["Al", 0.0582, 0.3914, 0.874], ["O", 0.8638, 0.1539, 0.4943], ["N", 0.8093, 0.462, 0.6182], ["Si", 0.8046, 0.1344, 0.8713], ["Al", 0.3258, 0.8446, 0.8337], ["Al", 0.4565, 0.1919, 0.5623], ["O", 0.2615, 0.8789, 0.7329], ["Al", 0.5111, 0.9972, 0.6068], ["Al", 0.9226, 0.8384, 0.7465], ["Al", 0.2871, 0.4995, 0.8874], ["N", 0.9466, 0.3505, 0.5408], ["N", 0.3578, 0.5056, 0.9405], ["N", 0.2857, 0.6402, 0.7671], ["N", 0.6887, 0.5917, 0.8137], ["N", 0.7975, 0.7462, 0.5988], ["O", 0.5953, 0.2011, 0.7573], ["Al", 0.4334, 0.1203, 0.9317], ["O", 0.238, 0.9656, 0.5162], ["Al", 0.4366, 0.5357, 0.6198], ["N", 0.3853, 0.4492, 0.7105], ["Si", 0.4273, 0.3542, 0.8277], ["N", 0.351, 0.1155, 0.8824], ["O", 0.9649, 0.8096, 0.5536], ["N", 0.3184, 0.9841, 0.8081], ["Al", 0.6273, 0.038, 0.5239], ["N", 0.969, 0.5885, 0.5334], ["N", 0.3427, 0.228, 0.8145], ["N", 0.9639, 0.8504, 0.8798], ["O", 0.0087, 0.3855, 0.6259], ["Si", 0.6712, 0.2319, 0.5798], ["Al", 0.5234, 0.5345, 0.6984], ["O", 0.5362, 0.4448, 0.6436], ["N", 0.5543, 0.0583, 0.6618], ["Al", 0.4514, 0.3752, 0.9264], ["O", 0.9356, 0.4075, 0.4703], ["Si", 0.2855, 0.001, 0.7582], ["N", 0.4438, 0.8707, 0.664], ["N", 0.7588, 0.9675, 0.5424], ["O", 0.9614, 0.0406, 0.5635], ["Al", 0.0865, 0.2684, 0.6415], ["O", 0.5666, 0.6218, 0.9816], ["N", 0.5384, 0.0719, 0.8311], ["Al", 0.4755, 0.6244, 0.9369], ["Al", 0.4105, 0.1095, 0.6847], ["N", 0.4765, 0.558, 0.5683], ["Al", 0.262, 0.3777, 0.5875], ["Al", 0.2215, 0.8296, 0.5357], ["Si", 0.9433, 0.0063, 0.6677], ["N", 0.2858, 0.4727, 0.6347], ["O", 0.3964, 0.4601, 0.7989], ["N", 0.2634, 0.0442, 0.6653], ["Al", 0.1989, 0.7248, 0.7253], ["Al", 0.8223, 0.0561, 0.5862], ["Al", 0.3654, 0.0282, 0.5261], ["Al", 0.1781, 0.5857, 0.6527], ["Al", 0.9756, 0.2572, 0.4978], ["N", 0.4204, 0.2531, 0.9586], ["N", 0.3725, 0.3706, 0.876], ["O", 0.2295, 0.5141, 0.5478], ["N", 0.5984, 0.1052, 0.5746], ["O", 0.9995, 0.4558, 0.9168], ["Al", 0.0071, 0.0392, 0.7631], ["O", 0.6344, 0.7401, 0.5261], ["N", 0.1142, 0.0128, 0.9058], ["O", 0.8967, 0.5813, 0.6946], ["Al", 0.6541, 0.78, 0.7285], ["O", 0.8118, 0.2093, 0.5837], ["Al", 0.795, 0.8464, 0.6399], ["Al", 0.691, 0.4172, 0.6481], ["N", 0.4047, 0.7603, 0.9558], ["N", 0.6491, 0.2659, 0.63], ["Al", 0.8152, 0.8529, 0.8694], ["N", 0.5462, 0.0084, 0.9313], ["Al", 0.6536, 0.965, 0.8265], ["Si", 0.8643, 0.4623, 0.9268], ["Al", 0.9088, 0.2084, 0.7121], ["Al", 0.8666, 0.5234, 0.8353], ["Al", 0.6741, 0.5371, 0.9079], ["Al", 0.2616, 0.0009, 0.9017], ["N", 0.4849, 0.4119, 0.4881], ["N", 0.696, 0.809, 0.8347], ["N", 0.7642, 0.2244, 0.8353], ["O", 0.2965, 0.6468, 0.8789], ["Al", 0.1176, 0.5836, 0.517], ["N", 0.5327, 0.663, 0.7376], ["O", 0.0415, 0.7394, 0.7339], ["Al", 0.7168, 0.6374, 0.501], ["N", 0.1792, 0.3772, 0.7668], ["N", 0.1647, 0.0946, 0.7535], ["Al", 0.6819, 0.326, 0.8741], ["Si", 0.7748, 0.7095, 0.8028], ["Si", 0.5633, 0.9267, 0.6854], ["N", 0.1338, 0.7794, 0.9405], ["O", 0.9647, 0.9291, 0.483], ["Al", 0.5364, 0.2622, 0.493], ["Al", 0.2964, 0.8855, 0.6748], ["Al", 0.6824, 0.3022, 0.7304], ["O", 0.8312, 0.7307, 0.4844], ["Al", 0.5795, 0.6925, 0.8429], ["N", 0.3802, 0.0621, 0.583], ["Si", 0.0494, 0.143, 0.9058], ["Al", 0.0235, 0.9177, 0.5831], ["O", 0.9906, 0.9036, 0.7912], ["Al", 0.0176, 0.7968, 0.8312], ["Al", 0.4977, 0.8092, 0.5361], ["N", 0.8999, 0.6821, 0.8286], ["N", 0.973, 0.5291, 0.7659], ["N", 0.1281, 0.5477, 0.7039], ["Si", 0.0462, 0.8867, 0.9192], ["O", 0.1317, 0.542, 0.4656], ["N", 0.8063, 0.0188, 0.6403], ["O", 0.9411, 0.1769, 0.7679], ["N", 0.9881, 0.1526, 0.9538], ["Al", 0.3048, 0.4787, 0.7556], ["Al", 0.7013, 0.2871, 0.9526], ["N", 0.7459, 0.9966, 0.8753], ["N", 0.0831, 0.1644, 0.4719], ["N", 0.1828, 0.2956, 0.6882], ["N", 0.9861, 0.8926, 0.6383], ["Si", 0.681, 0.0441, 0.9204], ["N", 0.0371, 0.6341, 0.6241], ["N", 0.5599, 0.6309, 0.892], ["N", 0.7907, 0.7588, 0.7553], ["N", 0.7865, 0.452, 0.8789], ["Al", 0.279, 0.1302, 0.6168], ["Al", 0.6754, 0.0669, 0.7431], ["Al", 0.9349, 0.5145, 0.6455], ["Al", 0.4962, 0.3066, 0.6295], ["Al", 0.6566, 0.4489, 0.799], ["Al", 0.8859, 0.0172, 0.5153], ["O", 0.1591, 0.8497, 0.5877], ["O", 0.4126, 0.1734, 0.5115], ["N", 0.1298, 0.2562, 0.8892], ["O", 0.4897, 0.637, 0.6542], ["O", 0.3334, 0.0069, 0.9521], ["Al", 0.4424, 0.8933, 0.9297], ["N", 0.6167, 0.1296, 0.4753], ["Al", 0.8433, 0.46, 0.7303], ["N", 0.8363, 0.3602, 0.9655], ["Al", 0.8727, 0.2839, 0.8011], ["Al", 0.7061, 0.8226, 0.5642], ["N", 0.6746, 0.4447, 0.7037], ["O", 0.9407, 0.1343, 0.8747]]}, "structure_after_r2scan": {"lattice_angstrom": [[11.771, 0.0, 0.0], [0.0, 11.771, 0.0], [0.0, 0.0, 33.257]], "sites_fractional": [["Al", 0.0322, 0.0227, 0.4502], ["In", 0.2205, 0.2205, 0.4418], ["Al", 0.0185, 0.4792, 0.4359], ["In", 0.2191, 0.7134, 0.449], ["Al", 0.5148, 0.0097, 0.4538], ["In", 0.7469, 0.1959, 0.4414], ["Al", 0.5322, 0.4956, 0.4472], ["In", 0.7457, 0.7326, 0.4254], ["As", 0.1251, 0.3613, 0.3908], ["As", 0.3882, 0.1195, 0.404], ["As", 0.122, 0.874, 0.4025], ["As", 0.3883, 0.6213, 0.4055], ["As", 0.6286, 0.3604, 0.4], ["As", 0.8987, 0.1088, 0.3957], ["As", 0.6055, 0.8814, 0.3998], ["As", 0.9034, 0.6159, 0.3928], ["Al", 0.9958, 0.2451, 0.352], ["In", 0.2519, 0.998, 0.3559], ["Al", 0.0078, 0.7578, 0.3538], ["In", 0.2583, 0.5064, 0.355], ["Al", 0.5009, 0.2494, 0.3563], ["In", 0.7484, 0.9979, 0.3536], ["Al", 0.4921, 0.7477, 0.3565], ["In", 0.7493, 0.4937, 0.354], ["As", 0.1142, 0.125, 0.3097], ["As", 0.3858, 0.375, 0.3097], ["As", 0.1142, 0.625, 0.3097], ["As", 0.3858, 0.875, 0.3097], ["As", 0.6142, 0.125, 0.3097], ["As", 0.8858, 0.375, 0.3097], ["As", 0.6142, 0.625, 0.3097], ["As", 0.8858, 0.875, 0.3097], ["Al", 0.0, 0.0, 0.2655], ["In", 0.25, 0.25, 0.2655], ["Al", 0.0, 0.5, 0.2655], ["In", 0.25, 0.75, 0.2655], ["Al", 0.5, 0.0, 0.2655], ["In", 0.75, 0.25, 0.2655], ["Al", 0.5, 0.5, 0.2655], ["In", 0.75, 0.75, 0.2655], ["As", 0.1142, 0.375, 0.2212], ["As", 0.3858, 0.125, 0.2212], ["As", 0.1142, 0.875, 0.2212], ["As", 0.3858, 0.625, 0.2212], ["As", 0.6142, 0.375, 0.2212], ["As", 0.8858, 0.125, 0.2212], ["As", 0.6142, 0.875, 0.2212], ["As", 0.8858, 0.625, 0.2212], ["Al", 0.0, 0.25, 0.177], ["In", 0.25, 0.0, 0.177], ["Al", 0.0, 0.75, 0.177], ["In", 0.25, 0.5, 0.177], ["Al", 0.5, 0.25, 0.177], ["In", 0.75, 0.0, 0.177], ["Al", 0.5, 0.75, 0.177], ["In", 0.75, 0.5, 0.177], ["As", 0.1142, 0.125, 0.1327], ["As", 0.3858, 0.375, 0.1327], ["As", 0.1142, 0.625, 0.1327], ["As", 0.3858, 0.875, 0.1327], ["As", 0.6142, 0.125, 0.1327], ["As", 0.8858, 0.375, 0.1327], ["As", 0.6142, 0.625, 0.1327], ["As", 0.8858, 0.875, 0.1327], ["Al", 0.9946, 0.0062, 0.0883], ["In", 0.2361, 0.2627, 0.087], ["Al", 0.9971, 0.508, 0.0834], ["In", 0.2455, 0.7533, 0.0912], ["Al", 0.4961, 0.9998, 0.0917], ["In", 0.7387, 0.2642, 0.0864], ["Al", 0.4942, 0.5058, 0.0904], ["In", 0.7553, 0.7486, 0.0859], ["As", 0.1007, 0.374, 0.032], ["As", 0.3936, 0.1376, 0.0504], ["As", 0.1195, 0.8821, 0.0454], ["As", 0.3648, 0.6158, 0.0483], ["As", 0.6082, 0.4021, 0.0429], ["As", 0.8819, 0.1257, 0.041], ["As", 0.5894, 0.8669, 0.0456], ["As", 0.9028, 0.6465, 0.0372], ["Al", 0.9477, 0.2746, 0.9843], ["In", 0.264, 0.0085, 0.0091], ["Al", 0.0419, 0.7914, 0.9853], ["In", 0.269, 0.4819, 0.9939], ["Al", 0.5023, 0.2534, 0.0026], ["In", 0.6877, 0.0348, 0.0117], ["Al", 0.4783, 0.7283, 0.0026], ["In", 0.7329, 0.5462, 0.9974], ["Al", 0.0695, 0.452, 0.7977], ["Si", 0.4214, 0.6832, 0.7692], ["Si", 0.3038, 0.3636, 0.6745], ["N", 0.4893, 0.9459, 0.5052], ["N", 0.7872, 0.5816, 0.9398], ["N", 0.0053, 0.137, 0.6702], ["N", 0.7693, 0.0123, 0.957], ["N", 0.1777, 0.2405, 0.5989], ["N", 0.7105, 0.1882, 0.9078], ["Si", 0.9065, 0.0374, 0.968], ["O", 0.6328, 0.6066, 0.4547], ["N", 0.6547, 0.8158, 0.6696], ["O", 0.1684, 0.7734, 0.8264], ["N", 0.7475, 0.1718, 0.706], ["N", 0.5903, 0.9322, 0.7329], ["N", 0.9583, 0.387, 0.8284], ["O", 0.7241, 0.0437, 0.7893], ["Si", 0.8904, 0.4639, 0.5161], ["Al", 0.3433, 0.6003, 0.5428], ["Al", 0.2699, 0.7523, 0.9175], ["O", 0.6372, 0.2001, 0.9899], ["Al", 0.2267, 0.6337, 0.8264], ["Si", 0.0007, 0.6017, 0.7238], ["Al", 0.2259, 0.2311, 0.7727], ["Al", 0.4988, 0.4175, 0.5424], ["N", 0.2069, 0.7457, 0.6681], ["N", 0.6037, 0.3917, 0.9219], ["N", 0.1201, 0.7354, 0.502], ["N", 0.3801, 0.2441, 0.6586], ["O", 0.7576, 0.5003, 0.5141], ["N", 0.3453, 0.7458, 0.5301], ["N", 0.6035, 0.2985, 0.5406], ["N", 0.1619, 0.4962, 0.8446], ["Al", 0.0819, 0.392, 0.7168], ["N", 0.7631, 0.375, 0.7704], ["N", 0.9333, 0.3578, 0.7041], ["Al", 0.532, 0.7662, 0.6358], ["Al", 0.962, 0.7664, 0.5019], ["N", 0.568, 0.3404, 0.8276], ["Si", 0.3935, 0.0902, 0.8307], ["N", 0.5496, 0.8486, 0.5868], ["Al", 0.1525, 0.1284, 0.6947], ["Al", 0.8842, 0.3484, 0.5901], ["N", 0.4345, 0.7414, 0.8149], ["Al", 0.0876, 0.7762, 0.6338], ["N", 0.406, 0.3263, 0.5789], ["N", 0.9726, 0.9135, 0.9637], ["Al", 0.9199, 0.6695, 0.5799], ["N", 0.9312, 0.9687, 0.7169], ["N", 0.3321, 0.8719, 0.887], ["Al", 0.622, 0.1868, 0.808], ["O", 0.3699, 0.0843, 0.7349], ["Al", 0.2698, 0.2472, 0.8698], ["Al", 0.6866, 0.1303, 0.6574], ["Al", 0.0546, 0.3922, 0.8722], ["O", 0.8586, 0.1472, 0.493], ["N", 0.8023, 0.4583, 0.6172], ["Si", 0.8005, 0.135, 0.8699], ["Al", 0.3201, 0.8447, 0.8328], ["Al", 0.4502, 0.187, 0.5605], ["O", 0.2563, 0.8788, 0.7316], ["Al", 0.4998, 0.9916, 0.6065], ["Al", 0.9159, 0.837, 0.7457], ["Al", 0.2827, 0.5, 0.8862], ["N", 0.937, 0.346, 0.5395], ["N", 0.3551, 0.5064, 0.939], ["N", 0.2781, 0.6382, 0.7651], ["N", 0.6807, 0.5936, 0.8116], ["N", 0.7872, 0.7415, 0.5981], ["O", 0.5885, 0.2014, 0.756], ["Al", 0.4303, 0.1205, 0.9304], ["O", 0.2295, 0.9608, 0.5141], ["Al", 0.4288, 0.5335, 0.6186], ["N", 0.3778, 0.4443, 0.7088], ["Si", 0.4227, 0.3543, 0.8262], ["N", 0.3472, 0.1162, 0.8811], ["O", 0.9549, 0.8041, 0.5529], ["N", 0.3134, 0.984, 0.8068], ["Al", 0.6184, 0.0321, 0.5233], ["N", 0.9593, 0.5847, 0.5321], ["N", 0.3375, 0.2281, 0.8132], ["N", 0.9591, 0.851, 0.8789], ["O", 0.0018, 0.3812, 0.6236], ["Si", 0.6621, 0.2271, 0.5787], ["Al", 0.5157, 0.5312, 0.6974], ["O", 0.5279, 0.4419, 0.6418], ["N", 0.5454, 0.0577, 0.6607], ["Al", 0.4481, 0.3759, 0.9249], ["O", 0.9285, 0.4037, 0.4689], ["Si", 0.278, 0.0008, 0.7573], ["N", 0.436, 0.8715, 0.6609], ["N", 0.7497, 0.9616, 0.5412], ["O", 0.9514, 0.0348, 0.5628], ["Al", 0.079, 0.2648, 0.6396], ["O", 0.5627, 0.6232, 0.9803], ["N", 0.5333, 0.0723, 0.8298], ["Al", 0.4716, 0.6254, 0.9357], ["Al", 0.4017, 0.1076, 0.6836], ["N", 0.4673, 0.5529, 0.5666], ["Al", 0.2534, 0.3731, 0.5862], ["Al", 0.2116, 0.8261, 0.5349], ["Si", 0.934, 0.004, 0.6669], ["N", 0.278, 0.4692, 0.6331], ["O", 0.3917, 0.4581, 0.7964], ["N", 0.2555, 0.0425, 0.6641], ["Al", 0.1926, 0.7249, 0.7242], ["Al", 0.8117, 0.052, 0.5853], ["Al", 0.3559, 0.0236, 0.5254], ["Al", 0.1697, 0.5828, 0.6512], ["Al", 0.9682, 0.2526, 0.4971], ["N", 0.4175, 0.2537, 0.9571], ["N", 0.3683, 0.3715, 0.8744], ["O", 0.221, 0.5101, 0.5461], ["N", 0.5902, 0.0999, 0.5737], ["O", 0.9944, 0.4608, 0.9137], ["Al", 0.9985, 0.0392, 0.762], ["O", 0.6253, 0.7355, 0.5247], ["N", 0.1107, 0.0144, 0.904], ["O", 0.8886, 0.5813, 0.6937], ["Al", 0.6456, 0.7796, 0.7275], ["O", 0.8028, 0.2055, 0.5823], ["Al", 0.7883, 0.8421, 0.6392], ["Al", 0.6825, 0.4145, 0.6466], ["N", 0.4007, 0.7611, 0.9547], ["N", 0.6398, 0.2629, 0.6285], ["Al", 0.8104, 0.8517, 0.8683], ["N", 0.5431, 0.0087, 0.9296], ["Al", 0.6493, 0.9665, 0.8258], ["Si", 0.86, 0.4641, 0.9248], ["Al", 0.9011, 0.2096, 0.7101], ["Al", 0.8635, 0.525, 0.8342], ["Al", 0.6696, 0.5377, 0.906], ["Al", 0.2584, 0.0013, 0.9009], ["N", 0.4767, 0.4049, 0.4859], ["N", 0.6896, 0.8102, 0.8336], ["N", 0.7592, 0.2247, 0.834], ["O", 0.2888, 0.6472, 0.8781], ["Al", 0.1085, 0.5795, 0.5163], ["N", 0.5239, 0.6616, 0.7358], ["O", 0.0352, 0.7377, 0.7328], ["Al", 0.7081, 0.6326, 0.5002], ["N", 0.1723, 0.375, 0.7647], ["N", 0.1562, 0.0929, 0.7526], ["Al", 0.6776, 0.3255, 0.873], ["Si", 0.7679, 0.7105, 0.8017], ["Si", 0.5548, 0.9255, 0.6841], ["N", 0.1307, 0.7821, 0.9391], ["O", 0.9572, 0.9244, 0.4819], ["Al", 0.5292, 0.2563, 0.4914], ["Al", 0.2886, 0.8846, 0.6732], ["Al", 0.6756, 0.3015, 0.7292], ["O", 0.8232, 0.7255, 0.4834], ["Al", 0.5735, 0.6922, 0.8415], ["N", 0.3715, 0.0595, 0.5816], ["Si", 0.0457, 0.1443, 0.9045], ["Al", 0.0126, 0.912, 0.5825], ["O", 0.9833, 0.9042, 0.7902], ["Al", 0.0124, 0.7976, 0.8304], ["Al", 0.4886, 0.8051, 0.5349], ["N", 0.8942, 0.6838, 0.8268], ["N", 0.9672, 0.5259, 0.7642], ["N", 0.1191, 0.5444, 0.7018], ["Si", 0.0422, 0.8889, 0.9179], ["O", 0.1256, 0.5385, 0.4647], ["N", 0.7975, 0.0162, 0.6395], ["O", 0.9345, 0.1788, 0.7657], ["N", 0.9848, 0.1535, 0.9524], ["Al", 0.2981, 0.4761, 0.754], ["Al", 0.6983, 0.2885, 0.9512], ["N", 0.7429, 0.9971, 0.8739], ["N", 0.0777, 0.1622, 0.4711], ["N", 0.1741, 0.2926, 0.6864], ["N", 0.9743, 0.8876, 0.6375], ["Si", 0.6784, 0.0446, 0.9193], ["N", 0.0284, 0.6299, 0.6231], ["N", 0.5547, 0.6305, 0.8906], ["N", 0.7828, 0.7588, 0.7539], ["N", 0.7809, 0.453, 0.8766], ["Al", 0.274, 0.1318, 0.6163], ["Al", 0.6664, 0.0663, 0.742], ["Al", 0.9282, 0.5062, 0.6459], ["Al", 0.4873, 0.3045, 0.6274], ["Al", 0.6522, 0.4491, 0.7985], ["Al", 0.8776, 0.0107, 0.5146], ["O", 0.1488, 0.8462, 0.5866], ["O", 0.4055, 0.1674, 0.5096], ["N", 0.1258, 0.2575, 0.8877], ["O", 0.4804, 0.6349, 0.6529], ["O", 0.3313, 0.0075, 0.9508], ["Al", 0.4385, 0.8943, 0.9287], ["N", 0.6102, 0.124, 0.4738], ["Al", 0.8354, 0.4606, 0.7289], ["N", 0.8346, 0.3606, 0.9628], ["Al", 0.8668, 0.285, 0.7998], ["Al", 0.6961, 0.8175, 0.5635], ["N", 0.6664, 0.4428, 0.7022], ["O", 0.9364, 0.1357, 0.8736]]}, "definitions": "The barrier for holes is the channel's valence edge less the insulator's, and that for electrons is the insulator's conduction edge less the channel's. By our own rule, the glass's valence edge passes over one filled level for every 20 anions, which in oxides usually puts it 0.2 to 0.7 eV under the highest, and with nitrogen can put it further. Its conduction edge passes over up to as many empty levels that are spread over fewer than ten atoms.", "run_times": ["r²SCAN and HSE06 on the channel's crystal in our DFT code (8 atoms): 322 s on 16 vCPUs (Intel Xeon).", "melt, quench and vibrations of the glass with PET-MAD, 6 runs (131 atoms): 1,709 to 1,812 s each on 4 vCPUs (Intel Xeon).", "r²SCAN relaxation of the glass in our DFT code, 6 runs (131 atoms): 104 to 210 s each on 16 vCPUs (AMD EPYC, Intel Xeon).", "levels of the glass in our DFT code, once with HSE06 and twice with dielectric-dependent PBE0, 6 runs (131 atoms): 132 to 283 s each on 16 vCPUs (AMD EPYC).", "melt and quench of the insulator on the channel with PET-MAD, 10 runs (285 atoms): 717 to 1,866 s each on 16 vCPUs (AMD EPYC, Intel Xeon).", "r²SCAN relaxation of the stack in our DFT code, 10 runs (285 atoms): 189 to 485 s each on 16 vCPUs (AMD EPYC, Intel Xeon)."]}